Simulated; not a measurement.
{"property": "adsorption energy", "adsorbate": "Si(nPr)(OMe)3", "adsorbate_name": "trimethoxy(propyl)silane", "adsorbate_formula": "C6H16O3Si", "surface": "TiN(111), with a full layer of O in the places of the next N", "series": ["Adsorption of Si(nPr)(OMe)3 on TiN(111), changing how the surface is ended"], "definition": "The energy of the slab with one adsorbate, less those of the relaxed clean slab and the free adsorbate, so that a negative one means binding. It has no zero-point, thermal or spin–orbit term.", "method": "Plane-wave PAW DFT, with a dipole correction and Gaussian smearing of 0.2 eV, extrapolated to none. r²SCAN+rVV10 relaxed the slabs at a cutoff of 570 eV with a shifted 2×2 mesh, and their energies are single points with a shifted 3×3 mesh. rev-vdW-DF2 and vdW-DF2 each relaxed the lowest structure and its references again, with no search of its own (so a looser form may be lower in it) and with the slab scaled to its own lattice, at 510 eV (570 for vdW-DF2). The free adsorbate is in a box, at Γ with 0.01 eV of smearing, relaxed from a conformer that the learned potential OrbMol chose. The DFT code's cutoffs are the middle of a smooth edge, and its single points have its search for lower electronic states. The slab's runs have no spin.", "slab": "The slab was cut from the bulk crystal, with 7 atomic layers, of which 4 are Ti. The lowest 3 are held at the bulk's places. A held layer of O covers its back. Its pattern was then repeated in a wider cell. Its cell has 76 Ti, 57 N and 38 O, and one adsorbate on one side, which is 0.68 per nm².", "search": "The learned potential PET-MAD with D3 and another learned potential proposed poses from 240 starts and 48 further moves. DFT took a few steps in 10 trials, and went on to relax 5. The search was for the whole molecule, and didn't look for its reactions, whose products may lie much lower. Starts were put in contact, so a barrier may lie between the gas and a structure here.", "known_errors": "This sort of face wasn't checked against measurements. On others r²SCAN+rVV10 mostly bound small adsorbates too strongly, with mean errors of 23% for atoms, radicals and CO on bare metals, 31% for other molecules there and 41% on bare conducting compounds. Against the RPA on its own structures, on Cu, Ru, Mo and TiN, r²SCAN+rVV10 bound molecules more strongly by 0.42 eV on average (44%, in 38 cases), and atoms and radicals by 0.45 eV (12%, in 17). rev-vdW-DF2 did so by 21% and 13%. In 70 random cases, two searches that were at least as thorough as this one differed by over 0.05 eV in five (by up to 1.2 eV, or about 50%), and in a sixth only one of them found a minimum with the molecule whole. So a lower structure is missed in a few per cent or more. In 25 cases, 1.3 to 2 times the area moved the energy by 0.02 eV on average (1%), and 0.19 at most. On ten metallic faces two more held layers moved CO's and O's energies by 0.06 eV on average (2%), and by 0.13 at most.", "notes": ["The full, ordered layer is an idealised ending."], "adsorption_energy_eV": {"r²SCAN+rVV10": -1.62, "rev-vdW-DF2": -1.42, "vdW-DF2": -2.03}, "agreement": "The 3 functionals agree on the sign. They span 0.61 eV, or 38% of r²SCAN+rVV10's value.", "in_r²SCAN+rVV10": {"geometry": {"about": "A bond here is a distance within 0.4 Å of the sum of two covalent radii, or 0.3 Å with H.", "binding": "2 of its O are each bonded to 1 Ti of the surface. Within the slab 3 Ti–N bonds opened.", "bonds_to_the_surface": {"adsorbate O (which had bonds to 1 C and 1 Si) to surface Ti (which had 3 N and 3 O among its neighbours)": {"ang": [2.16, 2.16], "bond_index_ICOBI": [0.3, 0.3]}}, "height_of_its_lowest_O_over_the_outermost_O_ang": 2.53, "its_most_changed_bonds_free_and_adsorbed_ang": {"Si–O": [[1.628, 1.665], [1.643, 1.665], [1.63, 1.613]], "C–O": [[1.418, 1.449], [1.418, 1.449], [1.421, 1.434]], "Si–C": [[1.851, 1.83]]}, "largest_move_in_the_slab_but_for_H_ang": {"Ti": 1.69}, "shortest_distance_to_its_periodic_images_ang": 5.72}, "parts_of_the_energy_eV": {"straining_the_slab": 1.62, "straining_the_adsorbate": 0.4, "between_its_periodic_images_without_the_slab": 0.0, "joining_the_two_in_those_shapes": -3.64}, "rVV10's_term_within_the_whole_eV": -0.53, "bader_charges_e": {"net_on_the_adsorbate's_atoms": 0.17, "at_its_closest_bonds_before_and_after": {"adsorbate O (which had bonds to 1 C and 1 Si)": [-1.41, -1.41], "surface Ti (which had 3 N and 3 O among its neighbours)": [2.09, 2.24]}}, "dipole_of_the_free_adsorbate_debye": 1.21, "work_function_clean_and_covered_eV": [5.63, 3.46], "d_band_centre_of_the_clean_site_from_the_fermi_level_eV": {"Ti": 0.69}, "other_relaxed_structures": [{"binding": "2 of its O are each bonded to 1 Ti of the surface. Within the slab 3 Ti–N bonds opened.", "closest_bonds": ["adsorbate O (which had bonds to 1 C and 1 Si) to surface Ti (which had 3 N and 3 O among its neighbours), 2.16 Å", "adsorbate O (which had bonds to 1 C and 1 Si) to surface Ti (which had 3 N and 3 O among its neighbours), 2.17 Å"], "energy_from_the_same_zero_eV": -1.58}, {"binding": "No atom of it is within bonding distance of the surface, and it has no ordinary hydrogen bond.", "energy_from_the_same_zero_eV": -0.78}], "structure": {"about": "In Å, from the slab's nearest atom, with z along the outward normal.", "cell_ang": [[13.02, 0.0, 0.0], [-6.51, 11.276, 0.0], [0.0, 0.0, 33.0]], "adsorbate": ["Si -0.42 0.57 2.92", "C -2.90 3.93 2.60", "C -2.03 2.75 2.20", "C -1.47 1.99 3.41", "H -3.28 4.45 1.71", "H -3.76 3.61 3.19", "H -2.33 4.66 3.19", "H -2.61 2.07 1.57", "H -1.21 3.10 1.57", "H -0.88 2.66 4.05", "H -2.28 1.62 4.05", "C 1.92 1.76 2.02", "O 0.76 0.92 1.80", "H 2.21 1.69 3.07", "H 1.69 2.78 1.73", "H 2.72 1.38 1.38", "C 1.01 -1.38 4.06", "O 0.17 -0.23 4.19", "H 1.86 -1.18 3.40", "H 1.38 -1.64 5.05", "H 0.44 -2.23 3.66", "C -2.25 -1.32 2.02", "O -1.11 -0.46 1.80", "H -2.28 -1.61 3.07", "H -3.16 -0.79 1.73", "H -2.12 -2.20 1.39"], "nearest_atoms_of_the_slab": ["Ti 0.00 0.00 0.00", "O -3.40 -0.41 -0.73", "O 1.38 3.14 -0.74", "O 1.71 0.16 -0.63", "O -0.65 -1.58 -0.63", "O -3.06 -3.38 -0.75", "O 4.12 1.96 -0.75", "O -1.35 4.33 -0.75", "O -3.75 2.55 -0.76", "O -4.09 5.52 -0.75", "O -1.00 1.35 -0.63", "Ti 2.37 1.74 -1.78", "Ti -2.35 -1.76 -1.78", "Ti -3.04 4.11 -1.66", "Ti -0.30 2.92 -1.78", "Ti -2.70 1.14 -1.78", "O 4.46 -1.01 -0.75", "O -0.32 -4.57 -0.76", "O -5.80 -2.19 -0.75", "O 3.78 4.93 -0.75", "N 0.72 1.62 -2.98", "N -1.75 -0.22 -2.98", "N 1.08 -1.46 -2.98"]}}, "as_the_other_functionals_relaxed_it": {"rev-vdW-DF2": {"lattice_longer_by_percent": 0.1, "bond_from_its_O_to_Ti_ang": 2.17}, "vdW-DF2": {"lattice_longer_by_percent": 2.5, "bond_from_its_O_to_Ti_ang": 2.23}}, "orbital_levels_from_the_vacuum_eV": {"about": "An empty level within 1.2 eV of the vacuum is left out.", "r²SCAN+rVV10": {"free_adsorbate": {"highest_filled": -6.64}}}, "runs_below": "They are those on the slab with its adsorbate, and any that ran out of memory. The references' had like inputs, and are left out with their warnings. The first steps were stopped after six on purpose, which the DFT code can call a failure.", "run_times": ["relaxations with a learned potential, and not DFT (197 atoms): 56 s on one shared H100.", "search for poses with the learned potential PET-MAD-S 1.6.0 and D3 (197 atoms): 2,303 s on 16 vCPUs (AMD EPYC).", "run in the DFT code that needed more memory, 11 runs: 216 to 783 s each on 8 vCPUs (AMD EPYC, Intel Xeon).", "r²SCAN+rVV10 first steps from several poses in the DFT code, 3 runs (197 atoms): 678 to 1,573 s each on 16 vCPUs (AMD EPYC, Intel Xeon).", "r²SCAN+rVV10 relaxation, 5 runs (197 atoms): 186 to 2,294 s each on 16 vCPUs (AMD EPYC, Intel Xeon).", "r²SCAN+rVV10 single point, 5 runs (197 atoms): 389 to 1,019 s each on 32 vCPUs (AMD EPYC, Intel Xeon).", "rev-vdW-DF2 relaxation (197 atoms): 2,784 s on 16 vCPUs (Intel Xeon).", "rev-vdW-DF2 single point (197 atoms): 283 s on 32 vCPUs (Intel Xeon).", "vdW-DF2 relaxation (197 atoms): 963 s on 16 vCPUs (AMD EPYC).", "vdW-DF2 single point (197 atoms): 205 s on 32 vCPUs (AMD EPYC).", "run in the DFT code that needed more memory: 967 s on 16 vCPUs (AMD EPYC)."]}